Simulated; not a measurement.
{"material": "amorphous As₂₂Ge₅Se₅₁S₂₂", "family": "infrared chalcogenide glasses", "design": {"base": "Se", "second": "Ge", "second_percent": 5, "third": "S", "third_percent": 22, "fourth": "As", "fourth_percent": 22}, "nominal_atomic_percent": {"As": 22.0, "Ge": 5.0, "S": 22.0, "Se": 51.0}, "method": "One cell of this glass, which learned potentials quenched from the melt and DFT then relaxed. One cell's values scatter about the glass's. The melts were cooled under a load, which was chosen to bring six trial glasses near their measured densities. So fast a quench leaves more disorder than a real glass has, and the composition may really crystallise or unmix. VASP then calculated the cells in r²SCAN+rVV10 at one k-point, without spin. A cell counts as relaxed if no force is over 0.15 eV/Å. A learned potential proposes how the ions follow a strain or a field, and directions in which it slides are pinned. That can leave one cell's modulus a fifth too high. The moduli are Voigt's averages, an upper bound. Neighbours are counted within 0.4 Å of the sum of their covalent radii but not across four-membered rings, and their means are over the atoms. The mean bond length averages each kind of bond's median. The formation energy is from the elements' crystals and molecules, whose runs had their own cutoff and k-meshes, with no correction. The electrons' responses are plain r²SCAN's. The spectrum is of independent electrons on a finer mesh, with the empty bands raised by HSE06's shift. Tauc's line is fitted where α is 100,000 to 400,000 per cm. The index is at 1550 nm, from that spectrum alone. The index leaves out the defects' absorption, below the Tauc gap or under 0.25 eV in r²SCAN. A nearly gapless cell's index can be a fifth from the others'.", "check_against_measurements": {"summary": "Against measurements on chalcogenide films and glasses, this method's mean error, and its root-mean-square error in a change, were: density 3% low and 4% (32 cases, and 1 with no value); Young's modulus 14% low and 20% (32 cases); index 7% high and 11% (18 cases); dielectric constant κ 4% high and 24% (8 cases, and 2 with no value); Tauc gap 22% low and 29% (27 cases). Over amorphous materials of all sorts, they were 1% high and 2% for 50 bond lengths, and 1% high and 13% for 53 coordination numbers. Between like materials the Tauc gap did no better than predicting no change. There were too few cases to judge dielectric constant κ. No formation energy or thermal conductivity was compared.", "properties": {"density": {"bar": "met", "least_change_taken_as_resolved": "10%"}, "Young's modulus": {"bar": "missed, with an error in a change of 20%, against a bar of 13% and 44% for predicting no change", "least_change_taken_as_resolved": "22%"}, "refractive index": {"bar": "missed, with an error in a change of 11%, against a bar of 3.5% and 22% for predicting no change", "least_change_taken_as_resolved": "13%"}, "mean bond length": {"bar": "missed, with an error in a change of 2.7% among films, against a bar of 2% and 22% for predicting no change", "least_change_taken_as_resolved": "4%"}, "mean coordination number": {"bar": "missed, with an error in a change of 13% (15% among films), against a bar of 10% and 69% for predicting no change", "least_change_taken_as_resolved": "17%"}}, "failed": {"Tauc gap, between like materials": "an error in a change of 29%, against a bar of 9% and 24% for predicting no change"}}, "atoms_in_the_cell": {"As": 22, "Ge": 5, "S": 22, "Se": 51}, "density_g_per_cm3": 3.86, "mean_coordination": 2.32, "mean_bond_length_angstrom": 2.344, "formation_energy_ev_per_atom": -0.038, "static_dielectric_constant": 8.189, "refractive_index": 2.532, "tauc_gap_ev": 1.765, "electronic_dielectric_constant": 6.269, "hse06_gap_between_levels_at_gamma_ev": 1.927, "failures": ["It gave no elastic constants. They came out unstable, which this method's noise can cause."], "structure_from_the_learned_potential": {"cubic_cell_side_angstrom": 14.209, "positions_angstrom": {"As": [[5.152, 2.948, 6.873], [3.969, 10.72, 3.066], [1.9, 5.376, 12.667], [7.296, 10.93, 7.532], [12.978, 7.869, 10.621], [6.665, 7.414, 8.387], [8.061, 4.078, 11.555], [10.218, 10.019, 9.389], [4.864, 10.422, 11.981], [1.562, 8.751, 12.016], [3.483, 13.231, 11.402], [14.099, 3.866, 2.291], [11.393, 13.125, 7.981], [2.511, 2.51, 9.635], [7.225, 11.367, 0.972], [9.17, 5.71, 2.826], [5.941, 0.728, 9.572], [9.766, 1.919, 6.7], [11.977, 9.278, 14.022], [10.156, 0.317, 12.492], [8.965, 9.832, 12.648], [13.763, 10.349, 7.003]], "Ge": [[0.977, 12.325, 4.651], [13.174, 0.878, 3.911], [1.034, 5.564, 9.301], [7.223, 2.001, 0.021], [8.231, 8.454, 1.83]], "S": [[9.095, 6.722, 0.748], [3.067, 9.719, 10.708], [5.377, 0.991, 0.849], [6.181, 2.904, 8.926], [12.523, 7.461, 12.834], [6.072, 6.843, 10.513], [7.776, 11.695, 13.036], [6.542, 1.7, 5.552], [4.114, 12.077, 13.329], [9.191, 9.742, 7.334], [2.841, 5.409, 10.616], [4.555, 1.047, 11.369], [13.192, 7.308, 2.554], [8.057, 7.455, 3.817], [0.288, 0.061, 5.498], [0.59, 10.738, 12.608], [13.302, 5.632, 10.391], [11.305, 7.82, 5.426], [5.705, 9.456, 8.291], [8.253, 9.834, 10.51], [13.934, 10.391, 0.201], [11.493, 8.057, 3.395]], "Se": [[0.98, 3.571, 8.034], [10.199, 4.182, 12.67], [1.729, 7.65, 8.402], [1.771, 11.206, 6.59], [9.906, 6.2, 5.999], [13.124, 2.302, 0.746], [4.609, 10.496, 5.382], [6.541, 4.112, 13.456], [7.861, 0.876, 12.207], [9.094, 2.016, 1.488], [12.605, 5.506, 1.385], [4.319, 0.064, 7.8], [9.329, 10.543, 1.903], [11.887, 1.229, 7.61], [6.969, 10.727, 5.116], [9.466, 13.449, 9.408], [10.199, 0.082, 0.657], [12.873, 3.183, 4.288], [2.266, 9.052, 3.256], [6.234, 4.934, 6.08], [4.944, 0.477, 4.509], [3.829, 6.491, 13.607], [0.024, 0.527, 1.791], [11.166, 10.822, 12.36], [10.98, 14.099, 3.988], [11.626, 12.006, 4.847], [8.104, 6.494, 11.297], [2.158, 0.283, 8.695], [2.432, 3.089, 13.229], [7.294, 4.176, 2.898], [3.289, 7.692, 5.043], [9.369, 3.738, 8.279], [13.682, 10.701, 9.392], [2.887, 3.953, 4.374], [3.677, 4.467, 2.221], [10.895, 7.717, 9.42], [2.632, 8.436, 14.166], [13.373, 11.226, 3.516], [14.088, 7.976, 6.987], [1.722, 5.927, 4.953], [13.261, 13.023, 9.496], [11.238, 2.317, 11.707], [8.366, 0.068, 7.469], [6.05, 14.004, 2.576], [6.181, 9.157, 0.905], [11.267, 4.713, 7.317], [5.149, 12.007, 10.159], [4.775, 6.308, 7.316], [5.54, 5.781, 2.601], [1.015, 2.262, 11.547], [2.626, 12.752, 3.029]]}}, "structure_relaxed_by_dft": {"cubic_cell_side_angstrom": 14.262, "positions_angstrom": {"As": [[5.265, 2.967, 6.885], [3.907, 10.798, 3.075], [2.023, 5.409, 12.698], [7.311, 10.938, 7.447], [13.009, 7.834, 10.711], [6.628, 7.439, 8.4], [8.017, 4.169, 11.571], [10.231, 10.012, 9.407], [4.872, 10.489, 12.027], [1.649, 8.762, 12.145], [3.549, 13.308, 11.458], [14.088, 3.812, 2.24], [11.425, 13.143, 8.11], [2.558, 2.522, 9.631], [7.291, 11.467, 0.993], [9.198, 5.714, 2.829], [6.003, 0.742, 9.589], [9.854, 1.946, 6.808], [11.936, 9.239, 14.061], [10.066, 0.306, 12.556], [9.049, 9.881, 12.698], [13.776, 10.35, 7.13]], "Ge": [[0.929, 12.356, 4.731], [13.152, 0.816, 3.886], [1.046, 5.563, 9.342], [7.188, 2.09, 0.043], [8.281, 8.502, 1.86]], "S": [[9.131, 6.764, 0.771], [3.012, 9.901, 10.796], [5.312, 1.196, 0.933], [6.345, 2.903, 8.91], [12.317, 7.388, 12.844], [6.047, 6.953, 10.545], [7.817, 11.718, 13.081], [6.646, 1.716, 5.548], [4.246, 12.198, 13.4], [9.181, 9.692, 7.358], [2.899, 5.404, 10.608], [4.559, 1.121, 11.321], [13.205, 7.267, 2.41], [8.154, 7.502, 3.853], [0.231, 0.073, 5.503], [0.672, 10.706, 12.874], [13.382, 5.607, 10.473], [11.469, 7.84, 5.376], [5.734, 9.524, 8.323], [8.29, 9.828, 10.572], [13.958, 10.171, 0.303], [11.534, 8.01, 3.323]], "Se": [[0.93, 3.575, 8.075], [10.173, 4.205, 12.677], [1.717, 7.653, 8.461], [1.712, 11.267, 6.702], [10.094, 6.246, 6.04], [13.16, 2.252, 0.669], [4.63, 10.52, 5.382], [6.558, 4.225, 13.523], [7.755, 0.855, 12.322], [9.087, 2.093, 1.483], [12.568, 5.439, 1.331], [4.393, 0.091, 7.758], [9.388, 10.602, 1.89], [11.948, 1.19, 7.696], [6.982, 10.673, 5.013], [9.46, 13.495, 9.478], [10.138, 0.121, 0.675], [12.779, 3.123, 4.193], [2.136, 9.18, 3.275], [6.306, 4.995, 6.133], [5.039, 0.458, 4.567], [4.019, 6.464, 13.565], [14.25, 0.491, 1.77], [11.271, 10.831, 12.382], [10.988, 14.019, 3.985], [11.684, 12.028, 5.022], [8.092, 6.578, 11.298], [2.259, 0.254, 8.711], [2.519, 3.102, 13.256], [7.273, 4.255, 2.896], [3.209, 7.775, 4.989], [9.572, 3.825, 8.366], [13.755, 10.699, 9.528], [2.912, 4.034, 4.28], [3.677, 4.716, 2.16], [10.989, 7.721, 9.373], [2.89, 8.443, 14.196], [13.405, 11.153, 3.688], [14.157, 7.972, 6.995], [1.679, 5.958, 4.919], [13.367, 13.02, 9.55], [11.128, 2.308, 11.7], [8.429, 0.06, 7.514], [6.017, 14.111, 2.547], [6.228, 9.252, 1.001], [11.455, 4.717, 7.321], [5.186, 12.059, 10.184], [4.763, 6.37, 7.26], [5.561, 5.944, 2.74], [1.083, 2.29, 11.589], [2.597, 12.843, 3.137]]}}, "run_times": ["melt and quench on a learned NEP in LAMMPS, and an anneal on PET-MAD-S 1.6, 6 runs (100 atoms): 1,164 to 1,824 s each on 4 vCPUs (AMD EPYC).", "r²SCAN+rVV10 relaxation in VASP, 6 runs (100 atoms): 330 to 3,614 s each on 16 vCPUs (AMD EPYC, Intel Xeon).", "r²SCAN response to a field in VASP, 3 runs (100 atoms): 2,014 to 2,314 s each on 16 vCPUs (AMD EPYC).", "r²SCAN+rVV10 force constants in VASP, 3 runs (100 atoms): 686 to 821 s each on 16 vCPUs (AMD EPYC, Intel Xeon).", "r²SCAN+rVV10 elastic constants in VASP, 5 runs (100 atoms): 675 to 1,625 s each on 16 vCPUs (AMD EPYC).", "HSE06 levels in VASP, 4 runs (100 atoms): 236 to 251 s each on 16 vCPUs (AMD EPYC).", "r²SCAN optical spectrum in VASP, 4 runs (100 atoms): 479 to 928 s each on 16 vCPUs (AMD EPYC).", "r²SCAN+rVV10 elastic constants in VASP, with no result: 733 s on 16 vCPUs (AMD EPYC).", "r²SCAN response to a field in VASP, with no result: 111 s on 16 vCPUs (AMD EPYC)."]}